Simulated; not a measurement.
{"step": "Si–H + H in a bond of the channel → bare Si + H₂, in a cell of charge −1", "site": "a dangling bond on Si, backed by two O and one Si", "place": "1.4 Å into the amorphous SiO₂ from interface 1, strained Si₀.₇₅Ge₀.₂₅(110) under SiO₂", "stack": "SiO₂ on strained Si₀.₇₅Ge₀.₂₅(110)", "series": ["H that takes the H off one passivated site (at H123, a dangling bond on Si, backed by two O and one Si) in a stack of SiO₂ on strained Si₀.₇₅Ge₀.₂₅(110), by that H", "the step X–H + H in a bond of the channel → bare X + H₂, in a cell of charge −1 (X is the site's own atom), at the dangling bonds in a stack of SiO₂ on strained Si₀.₇₅Ge₀.₂₅(110)", "X–H + H in a bond of the channel → bare X + H₂, in a cell of charge −1 (X is the site's own atom), at the dangling bond that H123 leaves in a stack of SiO₂ on Si(110), and in stacks of the same bonding, by the channel's share of Ge"], "model": "The clean cell has 231 atoms and is 10.9 × 11.5 Å in the plane. It repeats 19 Å of Si₀.₇₅Ge₀.₂₅ and 12 Å of amorphous SiO₂, with no vacuum. In the plane the Si₀.₇₅Ge₀.₂₅ has r²SCAN's lattice constant of Si (a = 5.444 Å). The alloy has its share of Ge in each plane, at random, but its atoms that bond to the film's anions are all Si, and so are those that bear H. Its band edges are those of a 16-atom cell, which in r²SCAN lay within 0.06 eV (about 10% of the gap) of the mean of six random 64-atom ones. The film is one small, fully bonded network of about 2.3 g/cm³, which stands in for the glass. The channel's atoms with one, two and three bonds to O number 10, 1 and 0 at interface 1, and 10, 0 and 0 at interface 2. The cell has the bonds of a model of SiO₂ on Si(110). That is one of 48 networks that were annealed by switching bonds under a model of springs, with six H atoms on chosen sorts of site. The learned potential PET-MAD relaxed the lowest, and r²SCAN chose among eight for a low energy, a clean gap, a small field in the channel and a usual density. The cell was aged until 47 anneals and pushes with PET-MAD proposed nothing that r²SCAN put 0.01 eV lower. r²SCAN then relaxed its atoms and its period. A real interface has many local structures, and this is only one.", "method": "Plane-wave PAW DFT in our DFT code, with waves that fade out about a cutoff of 510 eV and end at 561, the one k-point (¼, ¼, ¼) and 0.01 eV of Gaussian smearing. A model of springs sketched routes for this step, with its possible partners and the sides from which they meet. PET-MAD and another learned potential followed those, and proposed 2 routes. The meta-GGA r²SCAN took a single point at each one's top, and relaxed the ends of each, with all atoms free in a fixed lattice. It ran a climbing-image nudged elastic band of five inner images on 1 of them. The screened hybrid HSE06 then relaxed that route's ends and band again. The values in the double range-separated hybrid HISS are single points on HSE06's structures. A charge's periodic images are removed by this study's own solution of Komsa and Pasquarello's model for layered dielectrics. A band edge is the bulk's in the same functional, lined up by the potential in its layer. Every functional's start, top and end were solved with a search for lower electronic states. This is one step at one site of one model, and another mechanism can be lower. The energies have no vibrations, tunnelling or temperature.", "known_errors": "Against 10 measured activation energies of H₂'s reaction with dangling bonds and of the H's loss, with zero-point terms, HSE06 was 0.35 eV off on average (16% of their size). That missed our marks, but beat predicting no change between like cases. The others' mean misses were: HISS 0.36 eV (17%), r²SCAN 0.39 eV (18%). At the Si and Ge of a channel, its barriers counted from H₂ in the gas were on average 0.33 eV too low (21%), and its energies to free an H atom 0.48 eV too high (18%). Some of the measured barriers count from H₂ dissolved in the oxide, which could move that first error by 0.1 eV (6%) either way. Those are all in Si, SiGe, SiC or SiO₂, and no other material's, passivant's or step's energy was checked. In 162 cases drawn at random, a wider search from another seed found a top over 0.1 eV lower in r²SCAN for 11, by up to 1.05 eV (65% of its barrier). In 124 cases, VASP's r²SCAN barrier on the same structures differed by 0.01 eV on average (0.9%). A site alone was relaxed once from the clean stack's structure, with no search for lower forms. ", "notes": ["In HSE06 and r²SCAN H233 starts on Si113 alone, and not midway in a bond.", "In r²SCAN another route's end, with the products placed otherwise, lies 0.52 eV under this one's, so the barrier from there is that much higher."], "conventions": "The reaction energy is the end's less the start's. Each is this route's own local minimum, with the reactants or the products side by side, and their lowest form can lie well under it. Atoms keep their numbers in the clean stack, but for added ones and the site's own H, which follow those, and z runs across the layers. Each near atom is given in one periodic image, so a bond may cross the cell's edge. An IAO charge is an atom's charge in our DFT code's intrinsic atomic orbitals. This thin cell's gap is wider than the bulk's, so it can hold a carrier on atoms that it would leave in a thick layer.", "bonds_in_HSE06": {"broken": ["Si113–H233", "Si122–H232"], "formed": ["Ge105–Si113", "H232–H233"]}, "barrier_eV": {"HSE06": 2.16, "HISS": 2.42, "r²SCAN": 2.08}, "reverse_barrier_eV": {"HSE06": 0.67, "HISS": 0.77, "r²SCAN": 0.63}, "reaction_energy_eV": {"HSE06": 1.49, "HISS": 1.64, "r²SCAN": 1.45}, "eV over the neutral dangling bond alone, H₂ in the gas and an electron at the conduction edge of Si₀.₇₅Ge₀.₂₅": {"start": {"HSE06": -0.61, "HISS": -0.73, "r²SCAN": -0.53}, "top": {"HSE06": 1.55, "HISS": 1.69, "r²SCAN": 1.54}, "end": {"HSE06": 0.88, "HISS": 0.92, "r²SCAN": 0.91}}, "agreement_of_the_functionals": {"spread_of_the_barrier": "0.34 eV, or 16% of HSE06's barrier", "all_give_the_reaction_energy_one_sign": true}, "paths": {"HSE06": {"distance_along_it_angstrom": [0.0, 0.74, 1.91, 2.74, 3.8, 4.83, 5.23], "uncorrected_energy_eV": [0.0, 0.01, 0.23, 0.5, 2.09, 1.43, 1.41], "lengths_angstrom": {"Ge105–Si113": [3.45, 3.37, 2.92, 2.65, 2.44, 2.44, 2.45], "Si113–H233": [1.5, 1.5, 1.54, 1.59, 2.11, 2.83, 3.02], "Si118–H233": [2.89, 2.85, 2.59, 2.41, 2.54, 2.93, 3.14], "Si122–H232": [1.47, 1.47, 1.47, 1.47, 1.73, 2.4, 2.47], "H232–H233": [3.13, 3.04, 2.68, 2.26, 1.04, 0.75, 0.75]}}, "r²SCAN": {"distance_along_it_angstrom": [0.0, 0.83, 1.81, 2.74, 3.79, 4.71, 5.29], "uncorrected_energy_eV": [0.0, 0.04, 0.22, 0.49, 2.02, 1.43, 1.37], "lengths_angstrom": {"Ge105–Si113": [3.49, 3.34, 2.95, 2.65, 2.45, 2.43, 2.45], "Si113–H233": [1.5, 1.51, 1.54, 1.59, 2.1, 2.81, 3.08], "Si118–H233": [2.9, 2.83, 2.61, 2.42, 2.58, 2.91, 3.18], "Si122–H232": [1.48, 1.47, 1.47, 1.47, 1.73, 2.33, 2.48], "H232–H233": [3.14, 2.93, 2.7, 2.27, 1.03, 0.75, 0.75]}}}, "hydrogen's_vibrations_in_r²SCAN": {"moving_atoms_with_all_others_held": ["H232", "H233"], "harmonic_modes_per_cm": {"start": [619, 678, 751, 872, 2117, 2221], "top": ["1154i", 574, 601, 1105, 1119, 1444], "end": [319, 416, 518, 610, 679, 4236]}, "zero_point_energy_to_add_eV": {"barrier": {"H": -0.15, "D": -0.106}, "reverse_barrier": {"H": -0.12, "D": -0.085}, "reaction_energy": {"H": -0.03, "D": -0.021}}}, "rates": {"about": "Estimates as (kT/h) exp(−barrier/kT), with any zero-point term above, and with no entropy or tunnelling. They are for atoms that already lie as at that end, so the supply of a reactant isn't in them. A barrier under 0.15 eV has none, nor has a path with no top between its ends, or an end that is held or that lies over a dip. The isotope ratio is from the harmonic partition functions of the modes above. An error of 0.1 eV is a factor of 18 at 125 °C, and of 6 at 400 °C.", "forward at 125 °C": {"log10_per_second": {"HSE06": -12.5, "HISS": -15.8, "r²SCAN": -11.5}, "spread_in_decades": 4.3, "rate_over_that_with_D_for_every_moving_H": 3.7}, "forward at 400 °C": {"log10_per_second": {"HSE06": -1.9, "HISS": -3.8, "r²SCAN": -1.3}, "spread_in_decades": 2.5, "rate_over_that_with_D_for_every_moving_H": 2.2}, "reverse at 125 °C": {"log10_per_second": {"HSE06": 6.0, "HISS": 4.7, "r²SCAN": 6.5}, "spread_in_decades": 1.8, "rate_over_that_with_D_for_every_moving_H": 4.1}, "reverse at 400 °C": {"log10_per_second": {"HSE06": 9.0, "HISS": 8.3, "r²SCAN": 9.3}, "spread_in_decades": 1.0, "rate_over_that_with_D_for_every_moving_H": 2.7}}, "electrons_in_HSE06": {"gap of Si₀.₇₅Ge₀.₂₅, eV": 0.9, "start": {"iao_charges": {"H232": -0.17, "H233": -0.11, "Si122": 1.2, "Si113": -0.07, "Si118": 0.52}}, "top": {"iao_charges": {"H232": -0.02, "H233": -0.2, "Si122": 0.9, "Si113": -0.14, "Si118": 0.52}, "localised orbitals over the valence edge of Si₀.₇₅Ge₀.₂₅": [{"eV": 1.0, "spin": "both", "filling": 1.0, "largest_shares": {"Si122": 0.18, "H233": 0.17, "Si113": 0.12, "H232": 0.11}}]}, "end": {"iao_charges": {"H232": 0.0, "H233": -0.03, "Si122": 0.69, "Si113": -0.22, "Si118": 0.54}, "localised orbitals over the valence edge of Si₀.₇₅Ge₀.₂₅": [{"eV": 0.82, "spin": "both", "filling": 1.0, "largest_shares": {"Si122": 0.35, "Si113": 0.19, "O228": 0.06}}]}}, "ends_in_HSE06": {"start": [{"atom": "H232", "bonds_angstrom": {"Si122": 1.475}}, {"atom": "H233", "bonds_angstrom": {"Si113": 1.499}}, {"atom": "Si122", "bonds_angstrom": {"H232": 1.475, "O228": 1.614, "O189": 1.624, "Si113": 2.316}, "bond_angles_degrees": [105.4, 106.3, 108.6, 110.4, 112.7, 113.5]}, {"atom": "Si113", "bonds_angstrom": {"H233": 1.499, "Si117": 2.315, "Si122": 2.316, "Si118": 2.327}, "bond_angles_degrees": [95.5, 95.6, 98.1, 115.0, 115.4, 126.0]}, {"atom": "Si118", "bonds_angstrom": {"O193": 1.65, "Si113": 2.327, "Si107": 2.34, "Si109": 2.342}, "bond_angles_degrees": [98.3, 98.3, 107.3, 112.3, 112.8, 123.9]}], "end": [{"atom": "H232", "bonds_angstrom": {"H233": 0.748}}, {"atom": "H233", "bonds_angstrom": {"H232": 0.748}}, {"atom": "Si122", "bonds_angstrom": {"O228": 1.673, "O189": 1.679, "Si113": 2.495}, "bond_angles_degrees": [101.3, 102.0, 105.0]}, {"atom": "Si113", "bonds_angstrom": {"Si117": 2.35, "Si118": 2.367, "Ge105": 2.446, "Si122": 2.495}, "bond_angles_degrees": [98.7, 100.9, 102.5, 102.6, 114.3, 138.1]}, {"atom": "Si118", "bonds_angstrom": {"O193": 1.653, "Si107": 2.331, "Si109": 2.336, "Si113": 2.367}, "bond_angles_degrees": [99.2, 108.3, 109.7, 112.3, 113.1, 113.5]}]}, "near_atoms_in_HSE06_angstrom": {"start": {"H233": [-0.38, 0.03, 0.47], "H232": [1.71, 0.26, 2.79], "Si113": [0.9, 0.07, -0.3], "O193": [-0.49, 2.76, -0.11], "Si122": [2.37, 0.07, 1.49], "Si117": [0.6, -1.98, -1.34], "O205": [-0.45, -2.67, -0.27], "Si118": [0.52, 2.15, -1.26], "O176": [-2.85, -0.19, 0.3], "Si142": [-2.75, 0.37, 1.8], "O207": [-2.16, 1.87, 1.74], "O175": [-1.9, -0.63, 2.78], "Si155": [-1.59, 3.17, 0.96], "O189": [3.16, -1.35, 1.58], "O228": [3.37, 1.33, 1.33], "Si116": [-3.58, 0.06, -1.17], "Si107": [-0.7, 2.0, -3.25], "O202": [0.27, -1.77, 3.4], "Si130": [-0.77, -0.64, 3.94], "O163": [-0.42, 0.94, 4.17], "Ge105": [3.16, 0.07, -2.92], "Si109": [2.09, 3.89, -1.29], "O197": [2.97, 3.71, 0.09], "Si157": [4.0, -2.55, 0.93], "Si154": [3.93, 2.79, 1.01], "H129": [2.48, 1.26, 5.19], "O128": [2.83, 2.13, 5.36]}, "top, those over 0.1 Å from the start": {"H233": [0.0, 0.0, 0.0], "H232": [0.51, 0.02, 0.91], "Si113": [1.73, 0.08, -1.2], "O193": [-0.27, 2.48, 0.03], "Si122": [2.22, 0.03, 1.15], "Si117": [0.65, -1.95, -1.44], "O205": [-0.23, -2.5, -0.15], "Si118": [0.56, 2.08, -1.35], "Si155": [-1.43, 3.05, 0.96], "O228": [3.11, 1.36, 1.57], "O202": [0.34, -1.75, 3.49], "Ge105": [3.32, 0.08, -3.05], "O197": [2.88, 3.66, 0.11], "Si154": [3.78, 2.74, 1.08], "H129": [2.49, 1.68, 4.64], "O128": [2.89, 1.97, 5.46]}, "end, those over 0.1 Å from the start": {"H233": [-0.73, -0.23, 0.38], "H232": [-0.16, -0.03, 0.82], "Si113": [1.9, 0.08, -1.07], "O193": [-0.32, 2.36, 0.0], "Si122": [2.24, 0.06, 1.4], "Si117": [0.72, -1.92, -1.44], "O205": [-0.23, -2.48, -0.2], "Si118": [0.61, 2.04, -1.33], "Si155": [-1.44, 3.02, 0.94], "O228": [3.32, 1.32, 1.59], "O202": [0.31, -1.73, 3.48], "Ge105": [3.27, 0.08, -3.1], "O197": [2.89, 3.63, 0.14], "Si154": [3.86, 2.74, 1.1], "H129": [2.44, 1.67, 4.72], "O128": [2.85, 1.99, 5.52]}}, "run_times": ["r²SCAN relaxation in our DFT code (231 atoms): 51 s on 16 vCPUs (AMD EPYC).", "r²SCAN single point with a search for lower states in our DFT code, 5 runs (230 to 232 atoms): 155 to 514 s each on 16 vCPUs (AMD EPYC, Intel Xeon).", "sketches of the reaction's routes from a model of springs: 2 s on 2 vCPUs (AMD EPYC).", "searches for saddles and their ends with a learned potential, and not DFT (232 atoms): 128 s on one shared H100.", "r²SCAN single point in our DFT code, 2 runs (232 atoms): 45 to 61 s each on 16 vCPUs (Intel Xeon).", "r²SCAN relaxation of a reaction's end in our DFT code, 5 runs (230 to 232 atoms): 108 to 434 s each on 16 vCPUs (AMD EPYC, AMD EPYC 9755, Intel Xeon).", "search of the reaction's routes with the learned potential PET-MAD (232 atoms): 432 s on 16 vCPUs (Intel Xeon).", "r²SCAN elastic band in our DFT code (232 atoms): 1,681 s on 16 vCPUs (AMD EPYC 9755).", "HSE06 relaxation in our DFT code (231 atoms): 279 s on 16 vCPUs (AMD EPYC).", "HSE06 single point with a search for lower states in our DFT code, 2 runs (230 to 231 atoms): 31 to 38 s each on one H200.", "HSE06 relaxation of a reaction's end in our DFT code, 2 runs (232 atoms): 301 to 521 s each on 16 vCPUs (AMD EPYC, AMD EPYC 9755).", "HSE06 elastic band in our DFT code (232 atoms): 2,076 s on 32 vCPUs (AMD EPYC).", "HSE06 single point with a search for lower states in our DFT code, 3 runs (232 atoms): 691 to 1,090 s each on 32 vCPUs (AMD EPYC, Intel Xeon).", "HSE06 relaxation of a reaction's end in our DFT code (230 atoms): 17 s on one H200.", "HISS single point with a search for lower states in our DFT code, 3 runs (232 atoms): 709 to 907 s each on 32 vCPUs (AMD EPYC, Intel Xeon).", "HISS single point with a search for lower states in our DFT code, 2 runs (230 to 231 atoms): 48 to 55 s each on one H200.", "r²SCAN displacements of hydrogen in our DFT code, 3 runs (232 atoms): 660 to 1,490 s each on 16 vCPUs (AMD EPYC 9755, Intel Xeon)."]}